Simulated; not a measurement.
{"formula": "Ca2BiTaO6", "space_group": "Cmc2_1", "property": "band gap under pressure", "method": {"name": "r²SCAN, from cells of slightly less and more volume with the shape and atoms relaxed, at 0 K", "program": "dft", "known_error": "In our tests of r²SCAN on nine mostly stiff crystals without moments, the gap's dE/d ln V was on average 1.0 eV from the measured one and its dE/dP 7 meV per GPa, though a soft crystal's error per GPa can be many times that."}, "notes": ["The slopes leave out spin–orbit coupling, which can change them.", "The remaining notes are on the crystal's structure and ground state.", "With spin–orbit coupling a gap in r²SCAN is usually too narrow, so it needn't be nearer the real one than the gap without."], "caution": "Some of these results are doubtful; see the notes after them.", "values": {"gap_slope_with_pressure_meV_per_GPa": -15.4, "gap_slope_with_log_volume_eV": 0.86, "least_direct_gap_slope_with_log_volume_eV": 0.55, "hydrostatic_bulk_modulus_GPa": 55.5}, "structure": {"cell": {"a": 9.001, "b": 12.147, "c": 5.649}, "sites": [["Ca", "8b", 0.197, 0.1042, 0], ["Bi", "4a", 0, 0.4129, 0.0173], ["Ta", "4a", 0, 0.1863, 0.4616], ["O", "4a", 0, 0.0502, 0.3127], ["O", "4a", 0, 0.1843, 0.7918], ["O", "8b", 0.1518, 0.4943, 0.7554], ["O", "8b", 0.1644, 0.2534, 0.3316]], "relaxed_in": "r²SCAN", "starting_structure": "a calculated one from the Open Quantum Materials Database"}, "ground_state": {"method": "r²SCAN", "program": "dft", "energy_above_hull_meV_per_atom": 69, "band_gap_eV": 3.65, "band_gap_with_spin_orbit_eV": 3.24, "magnetic_order": "none"}, "notes_on_the_results": {"notes": ["With 2% less and more volume (steps of 0.02 in ln V), and the shape and atoms relaxed, the pressure changes by +1.24 and −0.98 GPa, which is a bulk modulus of 55.5 GPa. Each 1% of volume changes a by 0.26%, b by 0.62% and c by 0.12%.", "The r²SCAN gap changes by −19 meV when squeezed and by +15 meV when stretched, so dE/d ln V is 0.86 eV and dE/dP is −15.4 meV per GPa.", "The least direct gap changes by −13 meV when squeezed and by +9 meV when stretched, so its dE/d ln V is 0.55 eV and its dE/dP is −10.0 meV per GPa.", "A slope of under 1 eV in the volume is within the method's error, so even its sign is unsure.", "The remaining notes are on the crystal's structure and ground state.", "Without spin–orbit coupling, a wide gap in r²SCAN of an oxide of Bi is typically within about 10% of the measured edge of absorption."]}, "run_times": {"this_property": ["r²SCAN relaxation in a fixed cell, 6 runs (20 atoms, 120 k-points): from 22 s (3 steps) to 34 s (6 steps) on 16 vCPUs (AMD EPYC), summing to 2.7 min.", "r²SCAN single point with band energies, 3 runs (20 atoms, 36 k-points, bands at 53 k-points): 14 s each on 16 vCPUs (AMD EPYC), summing to 42 s.", "Together these used 55 vCPU-minutes."]}}